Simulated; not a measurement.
{"material": "Cr(110) on IrSi(011) (MnP structure)", "family": "metal films on silicides and a germanide", "design": {"metal": "Cr(110)", "substrate": "IrSi(011)"}, "interface": "Cr(110) on IrSi(011) (MnP structure)", "metal_structure": "bcc", "model": "A clean film on a clean face, at 0 K. It is strained to a common cell with at least six of its atoms to a layer, and never to a smaller one or a multiple of that, even where the two lattices match, so it usually meets the face at many different sites. The work of adhesion is the work to part them, or twice the metal's surface energy if that is less. The contact angle follows from it by the Young–Dupré equation.", "method": "r²SCAN+rVV10 with PAW at 450 eV, in our DFT code. The learned potential PET-MAD searched for the face's reconstruction and the film's placing, and DFT relaxed the lowest that it found, with the ceramic's lower half held and the film's outer layers rigid. There is no dipole correction. Each material's crystal and surface energy, and an insulator's band edges, were calculated once beforehand, and aren't among this design's timed runs.", "check_against_measurements": {"summary": "No measurement of wetting was found for these crystals, so the values are unchecked. On insulating oxides and halides, the same method's changes were 0.73 J/m² off, against 0.84 for predicting none.", "properties": {}}, "warnings": ["This method makes chromium far too magnetic, with 2.4 to 2.8 μB inside test films and a lattice constant of 2.945 Å in our DFT code, and 2.7 μB and 2.950 Å for the crystal in VASP, against a measured 0.62 μB and 2.884 Å (as quoted by Harris-Lee et al. 2021, arXiv:2103.02532). Held nonmagnetic, in cells of other strains, its surface energy was a quarter higher, and its work to part about 0.1 J/m² higher on three oxides and 1.0 higher on one nitride. So its values needn't be real chromium's.", "The pair was screened for reactions by a potential with no spin, which can miss this metal's."], "work_of_adhesion_J_per_m2": 3.92, "work_to_part_J_per_m2": 3.92, "work_to_part_before_sides_relax_J_per_m2": 4.33, "work_to_part_by_PET_MAD_J_per_m2": 3.77, "given_back_as_sides_relax_J_per_m2": {"film": 0.14, "ceramic": 0.27}, "contact_angle_degrees": 75, "metal_surface_energy_J_per_m2": 3.13, "ceramic_surface_energy_mean_of_both_faces_J_per_m2": 2.0, "first_layer_above_highest_ceramic_atom_angstrom": 1.88, "first_layer_to_nearest_ceramic_atom": {"Cr–Si": {"least_angstrom": 2.3, "mean_angstrom": 2.63, "film_atoms": 20, "film_atoms_near_the_least": 12, "near_means_within_angstrom": 0.35}, "Cr–Ir": {"least_angstrom": 2.63, "mean_angstrom": 2.84, "film_atoms": 20, "film_atoms_near_the_least": 15, "near_means_within_angstrom": 0.35}}, "in_the_top_angstrom_of_a_cell_of_the_bare_face": "2 Si and 4 Ir", "area_angstrom2": 117.1, "film_principal_strains": [0.0159, -0.0601], "angle_as_laid_between_film_shortest_in_plane_bond_and_face_shortest_repeat_degrees": 56.8, "k_mesh": [5, 1, 1], "crystals": ["IrSi is indexed in Pnma, with a = 5.536 Å, b = 3.232 Å, c = 6.268 Å, as DFT relaxed it. It started from the Crystallography Open Database's entry 1527672, which PET-MAD relaxed first."], "structure_relaxed_by_PET_MAD": {"cell_angstrom": [[5.536, 0.0, 0.0], [0.0, 21.156, 0.0], [0.0, 0.0, 25.969]], "elements": ["Si", "Si", "Si", "Si", "Si", "Si", "Ir", "Ir", "Ir", "Ir", "Ir", "Ir", "Ir", "Ir", "Ir", "Ir", "Ir", "Ir", "Si", "Si", "Si", "Si", "Si", "Si", "Si", "Si", "Si", "Si", "Si", "Si", "Ir", "Ir", "Ir", "Ir", "Ir", "Ir", "Ir", "Ir", "Ir", "Ir", "Ir", "Ir", "Si", "Si", "Si", "Si", "Si", "Si", "Si", "Si", "Si", "Si", "Si", "Si", "Ir", "Ir", "Ir", "Ir", "Ir", "Ir", "Ir", "Ir", "Ir", "Ir", "Ir", "Ir", "Si", "Si", "Si", "Si", "Si", "Si", "Cr", "Cr", "Cr", "Cr", "Cr", "Cr", "Cr", "Cr", "Cr", "Cr", "Cr", "Cr", "Cr", "Cr", "Cr", "Cr", "Cr", "Cr", "Cr", "Cr", "Cr", "Cr", "Cr", "Cr", "Cr", "Cr", "Cr", "Cr", "Cr", "Cr", "Cr", "Cr", "Cr", "Cr", "Cr", "Cr", "Cr", "Cr", "Cr", "Cr", "Cr", "Cr", "Cr", "Cr", "Cr", "Cr", "Cr", "Cr", "Cr", "Cr", "Cr", "Cr", "Cr", "Cr", "Cr", "Cr", "Cr", "Cr", "Cr", "Cr", "Cr", "Cr", "Cr", "Cr", "Cr", "Cr", "Cr", "Cr", "Cr", "Cr", "Cr", "Cr", "Cr", "Cr", "Cr", "Cr", "Cr", "Cr", "Cr", "Cr"], "positions_angstrom": [[4.542, 5.687, 5.501], [4.542, 12.739, 5.501], [4.542, 19.79, 5.501], [3.764, 2.162, 5.5], [3.764, 9.214, 5.5], [3.764, 16.265, 5.5], [0.044, 0.661, 6.12], [0.044, 7.713, 6.12], [0.044, 14.764, 6.12], [2.728, 4.188, 6.122], [2.728, 11.24, 6.122], [2.728, 18.292, 6.122], [5.46, 3.663, 6.328], [5.46, 10.715, 6.328], [5.46, 17.767, 6.328], [2.848, 0.137, 6.325], [2.848, 7.189, 6.325], [2.848, 14.241, 6.325], [1.053, 5.709, 6.996], [1.053, 12.761, 6.996], [1.053, 19.812, 6.996], [1.719, 2.183, 6.997], [1.719, 9.235, 6.997], [1.719, 16.287, 6.997], [4.516, 0.158, 8.15], [4.516, 7.21, 8.15], [4.516, 14.262, 8.15], [3.79, 3.684, 8.152], [3.79, 10.736, 8.152], [3.79, 17.788, 8.152], [0.01, 2.192, 8.902], [0.01, 9.244, 8.902], [0.01, 16.296, 8.902], [2.758, 5.718, 8.902], [2.758, 12.77, 8.902], [2.758, 19.822, 8.902], [5.55, 5.231, 9.154], [5.53, 12.287, 9.21], [5.517, 19.332, 9.24], [2.782, 1.706, 9.239], [2.771, 8.778, 9.137], [2.766, 15.814, 9.192], [1.038, 0.206, 9.959], [1.031, 7.276, 9.905], [0.996, 14.319, 9.982], [1.763, 3.734, 9.952], [1.734, 10.78, 9.968], [1.739, 17.854, 9.924], [3.855, 5.234, 10.948], [3.767, 12.291, 11.055], [3.739, 19.47, 11.066], [4.565, 1.771, 11.002], [4.501, 8.786, 11.001], [4.473, 15.918, 11.042], [0.169, 3.893, 11.837], [-0.052, 10.772, 11.966], [-0.148, 17.927, 12.188], [2.73, 0.313, 12.113], [2.764, 7.302, 11.694], [2.693, 14.378, 11.894], [5.51, 6.656, 11.997], [5.402, 13.841, 12.185], [5.454, 20.995, 12.081], [3.008, 3.247, 12.052], [2.734, 10.271, 12.156], [2.706, 17.399, 12.049], [0.999, 1.938, 12.648], [0.942, 8.66, 12.612], [1.021, 15.883, 12.631], [1.959, 5.325, 12.606], [1.708, 12.336, 12.666], [1.676, 19.447, 12.687], [5.28, 28.657, 14.514], [5.158, 24.256, 14.432], [5.395, 19.929, 14.501], [5.202, 15.87, 14.467], [5.395, 32.963, 14.424], [8.042, 28.642, 14.401], [7.901, 24.334, 14.549], [8.225, 20.132, 14.652], [8.087, 15.854, 14.492], [8.226, 32.77, 14.642], [6.821, 30.865, 14.588], [6.4, 26.443, 14.564], [6.735, 22.003, 14.608], [6.766, 17.896, 14.506], [6.745, 13.834, 14.505], [4.093, 30.739, 14.36], [3.81, 26.475, 14.185], [3.994, 22.215, 14.287], [3.935, 18.016, 14.442], [3.904, 13.725, 14.427], [5.334, 30.727, 16.417], [5.214, 26.448, 16.406], [5.307, 22.191, 16.41], [5.313, 17.949, 16.458], [5.314, 13.781, 16.443], [8.117, 30.679, 16.444], [8.003, 26.475, 16.355], [8.094, 22.221, 16.446], [8.092, 17.965, 16.461], [8.092, 13.768, 16.458], [6.662, 28.593, 16.387], [6.621, 24.308, 16.408], [6.736, 20.026, 16.448], [6.68, 15.867, 16.428], [6.738, 32.863, 16.439], [3.882, 28.579, 16.338], [3.845, 24.334, 16.338], [3.984, 20.099, 16.442], [3.916, 15.868, 16.399], [3.992, 32.808, 16.434], [5.307, 28.566, 18.386], [5.307, 24.335, 18.386], [5.307, 20.103, 18.386], [5.307, 15.872, 18.386], [5.307, 32.797, 18.386], [8.075, 28.566, 18.386], [8.075, 24.335, 18.386], [8.075, 20.103, 18.386], [8.075, 15.872, 18.386], [8.075, 32.797, 18.386], [6.691, 30.681, 18.386], [6.691, 26.45, 18.386], [6.691, 22.219, 18.386], [6.691, 17.988, 18.386], [6.691, 13.757, 18.386], [3.923, 30.681, 18.386], [3.923, 26.45, 18.386], [3.923, 22.219, 18.386], [3.923, 17.988, 18.386], [3.923, 13.757, 18.386], [5.307, 30.681, 20.469], [5.307, 26.45, 20.469], [5.307, 22.219, 20.469], [5.307, 17.988, 20.469], [5.307, 13.757, 20.469], [8.075, 30.681, 20.469], [8.075, 26.45, 20.469], [8.075, 22.219, 20.469], [8.075, 17.988, 20.469], [8.075, 13.757, 20.469], [6.691, 28.566, 20.469], [6.691, 24.335, 20.469], [6.691, 20.103, 20.469], [6.691, 15.872, 20.469], [6.691, 32.797, 20.469], [3.923, 28.566, 20.469], [3.923, 24.335, 20.469], [3.923, 20.103, 20.469], [3.923, 15.872, 20.469], [3.923, 32.797, 20.469]]}, "structure_relaxed_by_DFT": {"cell_angstrom": [[5.536, 0.0, 0.0], [0.0, 21.156, 0.0], [0.0, 0.0, 25.969]], "elements": ["Si", "Si", "Si", "Si", "Si", "Si", "Ir", "Ir", "Ir", "Ir", "Ir", "Ir", "Ir", "Ir", "Ir", "Ir", "Ir", "Ir", "Si", "Si", "Si", "Si", "Si", "Si", "Si", "Si", "Si", "Si", "Si", "Si", "Ir", "Ir", "Ir", "Ir", "Ir", "Ir", "Ir", "Ir", "Ir", "Ir", "Ir", "Ir", "Si", "Si", "Si", "Si", "Si", "Si", "Si", "Si", "Si", "Si", "Si", "Si", "Ir", "Ir", "Ir", "Ir", "Ir", "Ir", "Ir", "Ir", "Ir", "Ir", "Ir", "Ir", "Si", "Si", "Si", "Si", "Si", "Si", "Cr", "Cr", "Cr", "Cr", "Cr", "Cr", "Cr", "Cr", "Cr", "Cr", "Cr", "Cr", "Cr", "Cr", "Cr", "Cr", "Cr", "Cr", "Cr", "Cr", "Cr", "Cr", "Cr", "Cr", "Cr", "Cr", "Cr", "Cr", "Cr", "Cr", "Cr", "Cr", "Cr", "Cr", "Cr", "Cr", "Cr", "Cr", "Cr", "Cr", "Cr", "Cr", "Cr", "Cr", "Cr", "Cr", "Cr", "Cr", "Cr", "Cr", "Cr", "Cr", "Cr", "Cr", "Cr", "Cr", "Cr", "Cr", "Cr", "Cr", "Cr", "Cr", "Cr", "Cr", "Cr", "Cr", "Cr", "Cr", "Cr", "Cr", "Cr", "Cr", "Cr", "Cr", "Cr", "Cr", "Cr", "Cr", "Cr", "Cr"], "positions_angstrom": [[4.542, 5.687, 5.501], [4.542, 12.739, 5.501], [4.542, 19.79, 5.501], [3.764, 2.162, 5.5], [3.764, 9.214, 5.5], [3.764, 16.265, 5.5], [0.044, 0.661, 6.12], [0.044, 7.713, 6.12], [0.044, 14.764, 6.12], [2.728, 4.188, 6.122], [2.728, 11.24, 6.122], [2.728, 18.292, 6.122], [5.46, 3.663, 6.328], [5.46, 10.715, 6.328], [5.46, 17.767, 6.328], [2.848, 0.137, 6.325], [2.848, 7.189, 6.325], [2.848, 14.241, 6.325], [1.053, 5.709, 6.996], [1.053, 12.761, 6.996], [1.053, 19.812, 6.996], [1.719, 2.183, 6.997], [1.719, 9.235, 6.997], [1.719, 16.287, 6.997], [4.516, 0.158, 8.15], [4.516, 7.21, 8.15], [4.516, 14.262, 8.15], [3.79, 3.684, 8.152], [3.79, 10.736, 8.152], [3.79, 17.788, 8.152], [0.01, 2.192, 8.902], [0.01, 9.244, 8.902], [0.01, 16.296, 8.902], [2.758, 5.718, 8.902], [2.758, 12.77, 8.902], [2.758, 19.822, 8.902], [5.535, 5.234, 9.146], [5.522, 12.299, 9.212], [5.512, 19.351, 9.238], [2.789, 1.716, 9.207], [2.773, 8.785, 9.121], [2.777, 15.825, 9.18], [1.07, 0.212, 9.917], [1.027, 7.275, 9.86], [1.025, 14.326, 9.938], [1.721, 3.734, 9.903], [1.727, 10.779, 9.93], [1.715, 17.852, 9.882], [3.846, 5.173, 10.947], [3.757, 12.254, 11.051], [3.745, 19.378, 11.054], [4.57, 1.71, 11.01], [4.511, 8.738, 10.999], [4.502, 15.849, 11.034], [0.118, 3.83, 11.881], [-0.051, 10.729, 11.938], [-0.104, 17.874, 12.116], [2.734, 0.228, 12.06], [2.754, 7.263, 11.613], [2.729, 14.346, 11.867], [5.522, 6.603, 11.946], [5.443, 13.762, 12.07], [5.471, 20.865, 11.981], [2.931, 3.154, 11.904], [2.724, 10.226, 12.103], [2.737, 17.285, 11.939], [0.997, 1.835, 12.562], [0.958, 8.621, 12.534], [1.024, 15.82, 12.551], [1.954, 5.264, 12.537], [1.718, 12.309, 12.583], [1.713, 19.341, 12.589], [5.301, 28.599, 14.48], [5.254, 24.187, 14.459], [5.372, 19.934, 14.478], [5.247, 15.816, 14.483], [5.379, 32.866, 14.413], [8.021, 28.531, 14.351], [7.956, 24.296, 14.485], [8.164, 20.063, 14.648], [8.094, 15.808, 14.473], [8.174, 32.734, 14.639], [6.751, 30.763, 14.616], [6.515, 26.39, 14.638], [6.698, 22.013, 14.643], [6.744, 17.881, 14.515], [6.728, 13.749, 14.513], [4.036, 30.678, 14.338], [3.871, 26.381, 14.214], [3.943, 22.147, 14.283], [3.916, 17.932, 14.41], [3.894, 13.689, 14.388], [5.322, 30.662, 16.582], [5.247, 26.403, 16.586], [5.3, 22.141, 16.586], [5.318, 17.912, 16.572], [5.317, 13.723, 16.563], [8.111, 30.627, 16.586], [8.047, 26.412, 16.547], [8.092, 22.172, 16.596], [8.097, 17.917, 16.598], [8.096, 13.72, 16.592], [6.675, 28.544, 16.581], [6.652, 24.26, 16.6], [6.713, 20.004, 16.622], [6.69, 15.818, 16.571], [6.718, 32.789, 16.606], [3.904, 28.523, 16.522], [3.887, 24.28, 16.535], [3.96, 20.041, 16.601], [3.922, 15.821, 16.576], [3.969, 32.763, 16.593], [5.31, 28.518, 18.68], [5.31, 24.287, 18.68], [5.31, 20.056, 18.68], [5.31, 15.825, 18.68], [5.31, 32.75, 18.68], [8.078, 28.518, 18.68], [8.078, 24.287, 18.68], [8.078, 20.056, 18.68], [8.078, 15.825, 18.68], [8.078, 32.75, 18.68], [6.694, 30.634, 18.68], [6.694, 26.403, 18.68], [6.694, 22.172, 18.68], [6.694, 17.941, 18.68], [6.694, 13.71, 18.68], [3.926, 30.634, 18.68], [3.926, 26.403, 18.68], [3.926, 22.172, 18.68], [3.926, 17.941, 18.68], [3.926, 13.71, 18.68], [5.31, 30.634, 20.763], [5.31, 26.403, 20.763], [5.31, 22.172, 20.763], [5.31, 17.941, 20.763], [5.31, 13.71, 20.763], [8.078, 30.634, 20.763], [8.078, 26.403, 20.763], [8.078, 22.172, 20.763], [8.078, 17.941, 20.763], [8.078, 13.71, 20.763], [6.694, 28.518, 20.763], [6.694, 24.287, 20.763], [6.694, 20.056, 20.763], [6.694, 15.825, 20.763], [6.694, 32.75, 20.763], [3.926, 28.518, 20.763], [3.926, 24.287, 20.763], [3.926, 20.056, 20.763], [3.926, 15.825, 20.763], [3.926, 32.75, 20.763]]}, "run_times": ["search of a film's placings with PET-MAD (152 atoms): 89 s on 16 vCPUs (AMD EPYC).", "r²SCAN+rVV10 relaxation of a slab in our DFT code (152 atoms): 585 s on 60 vCPUs (AMD EPYC).", "r²SCAN+rVV10 relaxation of a slab in our DFT code, 6 runs (72 to 80 atoms): 40 to 230 s each on 16 vCPUs (AMD EPYC)."]}